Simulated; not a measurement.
{"formula": "HfZrAgAu", "space_group": "P4mm", "property": "orbital make-up of the electronic states", "method": {"name": "r²SCAN, with Löwdin's projections of the states", "program": "our DFT code", "known_error": "In our tests on 61 crystals, our DFT code and VASP agreed within 0.05 eV on a centre and 1 point on a share nine times in ten, but another choice of orbitals often changes a share by 10 to 60% of itself, and typically moves a centre by 0.1 eV, or by 0.3 for an early metal's d and 0.7 for a metal's p."}, "notes": ["Our DFT code projects the states on free atoms' orbitals, made orthogonal by Löwdin's method, and our own script averages over energy, so counts and shares are approximate.", "A shell's centre is the mean energy of the middle 80% of its filled states, over all its element's atoms, and its marks are the means around their 10% and 90% points. Its count includes its share of the bonds, so a formally empty shell has one too.", "Energies are from the Fermi level, and states are counted down to −12 eV, or −17 for Hf 5d and Zr 4d. A shell may have gaps between its marks, so its centre is a mean and needn't be a level. Weight in a distant band can pull a mark far out, and the centre too.", "Densities of states are of both spins, and are converged to about 5%, except beside narrow peaks and in dips. Those at the Fermi level are averaged over about 0.1 eV, so beside a steep edge they take in its tail.", "The rest of the states lies in shells that aren't named, such as most elements' outer s, or in no orbital, as between the atoms. Most metals' empty p shells aren't projected on, so their neighbours' counts and shares take in part of that weight.", "These states are calculated without spin–orbit coupling, which would split Au 5d and Hf 5d."], "values": {"filled_shells": {"Hf 5d": {"electrons_per_atom": 3.1, "centre_eV": -2.07, "lower_mark_eV": -5.7, "upper_mark_eV": -0.4}, "Zr 4d": {"electrons_per_atom": 3.1, "centre_eV": -1.63, "lower_mark_eV": -4.9, "upper_mark_eV": -0.4}, "Ag 4d": {"electrons_per_atom": 9.7, "centre_eV": -5.39, "lower_mark_eV": -6.4, "upper_mark_eV": -4.3}, "Au 5d": {"electrons_per_atom": 9.5, "centre_eV": -5.28, "lower_mark_eV": -6.4, "upper_mark_eV": -3.9}}, "states_at_the_fermi_level_per_eV_per_atom": 0.51, "mean_states_per_eV_per_atom_in_ranges_from_the_fermi_level": {"−1.5 to 0 eV": 0.76, "−0.3 to 0 eV": 0.54, "0 to 0.3 eV": 0.48, "0 to 1.5 eV": 0.6}, "shares_at_the_fermi_level_percent": {"Zr 4d": 33, "Hf 5d": 28, "Au 5d": 2, "Ag 4d": 1, "the rest": 36}, "states_at_the_fermi_level_per_eV_per_atom_of_its_element": {"Hf 5d": 0.57, "Zr 4d": 0.68, "Ag 4d": 0.028, "Au 5d": 0.045}}, "structure": {"cell": {"a": 3.481, "c": 6.474}, "sites": [["Hf", "1a", 0, 0, 0], ["Zr", "1b", 0.5, 0.5, 0.2927], ["Ag", "1a", 0, 0, 0.5352], ["Au", "1b", 0.5, 0.5, 0.7754]], "relaxed_in": "r²SCAN", "starting_structure": "a calculated one from the Alexandria database"}, "ground_state": {"method": "r²SCAN", "program": "our DFT code", "energy_above_hull_meV_per_atom": 0, "magnetic_order": "none"}, "notes_on_the_results": {"notes": ["Within 1.5 eV of the Fermi level the density of states, per eV and atom and averaged over about 0.1 eV, is highest (1.41) at +1.25 eV. Within 1.5 eV of the Fermi level it is lowest (0.29) at +0.65 eV."]}, "run_times": {"this_property": ["Our DFT code, r²SCAN single point with density of states (4 atoms, 600 k-points, 3,610-point k-mesh for the density of states): 41 s on 4 vCPUs (AMD EPYC)."]}}